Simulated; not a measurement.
{"subject": "a clean grain boundary", "material": "Mo (bcc)", "boundary": "Σ5 (430)/(100)[001] asymmetric tilt boundary", "method": "Plane-wave PAW DFT in our DFT code, at 0 K, without vibrations or spin–orbit coupling. The cell is a periodic bicrystal of 87 atoms, with two equivalent boundaries about 14 Å apart. r²SCAN relaxed its atoms (to 0.01 eV/Å, from a shaken start in place of the program's test for saddles) and its third vector, with the other two held at r²SCAN's bulk lattice. The boundary's energy is the bicrystal's excess over the perfect crystal, on the same k-points in the plane. The work of separation is the energy to part one boundary into two faces in the same repeat, so it has no plastic work and no larger reconstruction. The faces are as the cut leaves them, and may keep part of the boundary. r²SCAN relaxed the faces on a coarser mesh, and their energy is on the bicrystal's. The values in PBEsol and RPBE are single points on r²SCAN's structures, scaled evenly to each method's own bulk volume. The bicrystal's mesh has 72 k-points, a Gaussian smearing of 0.15 eV is extrapolated to none, and the smooth cutoff's middle is 450 eV in r²SCAN, 450 eV in PBEsol and 450 eV in RPBE. The search for lower electronic states was on for these energies.", "search": "Potentials only proposed the structures. 1,167 trials, many with annealing, varied the grains' slide and the boundary's number of atoms, in repeats of up to 2 coincidence cells. Most ran on the learned potential NEP89, and the learned potential PET-MAD ranked the best. The first two searches, which were independent, ended on the same energy. r²SCAN relaxed 6 candidates, and this is the lowest that ended soundly, or the simplest within 0.003 J/m² plus 0.7% of it. The cut is the weakest that the potential found among 57 flat and wavy ones, with the two weakest compared in r²SCAN.", "lab_check": "This sort missed its lab check, of clean boundaries in metals. The median of three of our higher-energy boundaries stood for a polycrystal. The energies were measured hot, and ours are at 0 K. Works of separation are unchecked.", "our_tests": "These are of samples from all our crystals. Of 62 boundaries searched again, about three times as long and from other seeds, 4 fell by 3 to 5% in energy and no other by over 1%. In 30, grains 1.7 times as thick changed the energy by 1.3% on average (at most 6.5%), and the excess volume by 0.03 Å (10% of its mean). Relaxing 13 again, with no symmetry and the program's own tolerances and test for saddles, left 12 within 0.5%, while one grain of the other transformed. On six, VASP's r²SCAN was within 3% of our DFT code's in the work of separation, and in the energy within 4%, or 0.003 J/m² for a twin of 0.02.", "geometry": {"disorientation_deg": 36.9, "lower_grain's_directions": {"x": "[001]", "y": "[3-40]"}, "r²SCAN_lattice_constants_A": [3.151, 3.151, 3.151], "in_series": ["the misorientation of the (310) twin, on other planes through [001], at 18.4° (the plane's inclination to (310))"]}, "boundary_energy_J_m2": {"r²SCAN": 2.156, "PBEsol": 2.11, "RPBE": 1.932}, "work_of_separation_J_m2": {"r²SCAN": 4.58, "PBEsol": 4.84, "RPBE": 3.93}, "agreement": "The methods agree on the sign of the boundary's energy, and span 10% of r²SCAN's value. The methods agree on the sign of the work of separation, and span 20% of r²SCAN's value.", "r²SCAN_form": {"about": "A bond joins atoms within 3.8 Å. An atom is disturbed if its nearest shells, of twelve or more atoms, lie, as a root mean square, over a tenth of the shortest bond from their places in either grain. A hole's radius is the distance from its middle to the nearest nucleus. Counts are for one boundary.", "excess_volume_A3_per_A2": 0.25, "repeat_in_coincidence_cells": 1, "repeat's_area_A2": 49.6, "the_boundary's_plane_is": "no mirror or glide plane", "disturbed_atoms_per_nm2": 32.2, "net_bonds_missing_per_nm2": 12.1, "bonds_cut_in_separation_per_nm2": 50.4, "shortest_distances_A": {"bicrystal": {"Mo–Mo": 2.46}, "bulk": {"Mo–Mo": 2.73}}, "roomiest_hole's_radius_A": {"bicrystal": 2.14, "bulk": 1.76}}, "r²SCAN_sites": {"about": "The 12 most disturbed of the boundary's unlike sites, and then the bulk's.", "columns": ["element", "height_over_the_boundary_A", "in_each_repeat", "bonds", "shortest_bond_A", "mean_bond_A", "voronoi_volume_A3", "bader_charge_e"], "rows": [["Mo", -0.03, 1, 14, 2.6, 3.0, 17.3, 0.03], ["Mo", 1.57, 1, 13, 2.54, 3.0, 18.1, 0.03], ["Mo", 0.33, 1, 13, 2.46, 2.89, 15.4, -0.08], ["Mo", 0.2, 1, 13, 2.59, 2.95, 16.9, 0.03], ["Mo", -1.77, 1, 15, 2.65, 3.02, 16.5, 0.06], ["Mo", -0.5, 1, 13, 2.55, 2.93, 16.5, 0.01], ["Mo", 1.75, 1, 13, 2.55, 2.92, 16.3, 0.0], ["Mo", -1.61, 1, 13, 2.46, 2.87, 15.3, -0.07], ["Mo", -2.1, 1, 13, 2.59, 2.92, 16.3, -0.03], ["Mo", -0.88, 1, 14, 2.61, 3.02, 17.7, 0.06], ["Mo", -0.77, 1, 12, 2.54, 2.88, 16.1, -0.12], ["Mo", 1.54, 1, 14, 2.63, 2.99, 17.3, 0.03], ["Mo", "bulk", null, 14, 2.73, 2.91, 15.6, 0.0]]}, "r²SCAN_other_forms": [{"repeat_in_coincidence_cells": 2, "boundary_energy_J_m2": 2.315, "excess_volume_A3_per_A2": 0.29}, {"repeat_in_coincidence_cells": 1, "boundary_energy_J_m2": 2.328, "excess_volume_A3_per_A2": 0.25}], "r²SCAN_structure": {"about": "The relaxed bicrystal, in Cartesian Å. One boundary lies at z = 13.95, and the other at about -1.", "cell": [[3.151, 0.0, 0.0], [0.0, 15.754, 0.0], [-0.229, 2.843, 27.907]], "atoms": ["Mo 2.20 11.99 0.43", "Mo 0.95 14.37 0.59", "Mo 2.36 0.85 0.92", "Mo 0.85 3.01 1.16", "Mo 2.39 5.20 1.47", "Mo 0.78 7.44 1.78", "Mo 2.33 9.57 2.11", "Mo 0.73 11.78 2.51", "Mo 2.38 14.02 2.79", "Mo 0.80 0.49 3.08", "Mo 2.38 2.70 3.39", "Mo 0.81 4.90 3.68", "Mo 2.37 7.09 4.00", "Mo 0.77 9.28 4.33", "Mo 2.35 11.48 4.67", "Mo 0.78 13.70 4.98", "Mo 2.37 15.91 5.29", "Mo 0.80 2.37 5.58", "Mo 2.37 4.58 5.90", "Mo 0.79 6.78 6.22", "Mo 2.36 8.97 6.55", "Mo 0.78 11.17 6.87", "Mo 2.35 13.38 7.19", "Mo 0.78 15.60 7.49", "Mo 2.37 2.05 7.79", "Mo 0.81 4.27 8.10", "Mo 2.38 6.47 8.44", "Mo 0.78 8.67 8.77", "Mo 2.34 10.85 9.09", "Mo 0.77 13.05 9.38", "Mo 2.35 15.27 9.69", "Mo 0.77 1.73 9.98", "Mo 2.42 3.97 10.26", "Mo 0.83 6.19 10.66", "Mo 2.37 8.32 10.99", "Mo 0.76 10.55 11.30", "Mo 2.30 12.74 11.61", "Mo 0.79 14.90 11.85", "Mo 2.20 1.39 12.19", "Mo 0.95 3.76 12.34", "Mo 2.50 5.82 13.07", "Mo 0.77 8.00 13.18", "Mo 2.39 10.17 13.45", "Mo 0.36 12.47 13.92", "Mo 2.96 15.54 14.16", "Mo 2.88 2.86 14.28", "Mo 1.34 4.63 15.50", "Mo 1.70 7.72 15.53", "Mo 1.51 14.00 15.69", "Mo 1.43 10.90 15.70", "Mo 1.38 17.10 15.71", "Mo -0.11 6.15 17.08", "Mo -0.10 9.28 17.16", "Mo 2.99 3.02 17.22", "Mo -0.08 12.44 17.24", "Mo -0.13 15.58 17.27", "Mo 1.43 4.60 18.69", "Mo 1.48 7.73 18.71", "Mo 1.45 17.18 18.78", "Mo 1.47 10.87 18.81", "Mo 1.47 14.01 18.83", "Mo -0.12 6.17 20.28", "Mo -0.12 3.01 20.31", "Mo -0.11 9.30 20.34", "Mo -0.11 15.59 20.37", "Mo -0.11 12.43 20.40", "Mo 1.45 4.59 21.85", "Mo 1.45 7.73 21.87", "Mo 1.47 17.17 21.90", "Mo 1.44 10.86 21.97", "Mo 1.49 14.00 21.99", "Mo -0.10 3.02 23.41", "Mo -0.14 6.15 23.44", "Mo -0.07 15.57 23.46", "Mo -0.13 9.31 23.52", "Mo -0.12 12.44 23.60", "Mo 1.54 17.25 24.97", "Mo 1.49 7.69 24.98", "Mo 1.41 4.60 24.99", "Mo 1.22 10.88 25.15", "Mo 1.58 13.96 25.18", "Mo 0.04 15.74 26.40", "Mo -0.04 3.05 26.52", "Mo 2.56 6.13 26.75", "Mo 0.53 8.42 27.22", "Mo 2.15 10.59 27.50", "Mo 0.42 12.78 27.61"]}, "run_times": ["search for the boundary's low forms, on the learned potential NEP89 (in LAMMPS) and the learned potential PET-MAD, 2 runs: 347 to 354 s each on 16 vCPUs (AMD EPYC).", "r²SCAN relaxation of the bulk, in our DFT code (1 atoms): 12 s on 16 vCPUs (AMD EPYC).", "r²SCAN relaxation of one form of the boundary, with single points of it and of the perfect crystal, in our DFT code, 4 runs (86 to 90 atoms): 335 to 451 s each on 16 vCPUs (AMD EPYC).", "r²SCAN relaxation of one form of the boundary, with single points of it and of the perfect crystal, in our DFT code, 2 runs (166 to 174 atoms): 409 to 506 s each on 32 vCPUs (AMD EPYC).", "r²SCAN single points of the bicrystal and the perfect crystal, in our DFT code, 2 runs (45 to 86 atoms): 2,405 to 4,179 s each on 16 vCPUs (AMD EPYC).", "search for the weakest cut, on the learned potential PET-MAD (87 atoms): 72 s on 16 vCPUs (AMD EPYC).", "r²SCAN relaxation and single point of the cleaved cell, in our DFT code, 2 runs (87 atoms): 1,164 to 1,673 s each on 32 vCPUs (AMD EPYC).", "PBEsol relaxation of the bulk, in our DFT code (1 atoms): 13 s on 16 vCPUs (AMD EPYC).", "PBEsol single points of the bicrystal and the perfect crystal, in our DFT code (45 atoms): 1,057 s on 16 vCPUs (Intel Xeon).", "PBEsol single point of the cleaved cell, in our DFT code (87 atoms): 499 s on 32 vCPUs (AMD EPYC).", "RPBE relaxation of the bulk, in our DFT code (1 atoms): 13 s on 16 vCPUs (AMD EPYC).", "RPBE single points of the bicrystal and the perfect crystal, in our DFT code (87 atoms): 791 s on 16 vCPUs (Intel Xeon).", "RPBE single point of the cleaved cell, in our DFT code (87 atoms): 488 s on 32 vCPUs (AMD EPYC).", "r²SCAN single points of the bicrystal and the perfect crystal, in our DFT code, in which at least one calculation stopped for want of memory: 2,846 s on 32 vCPUs (AMD EPYC).", "r²SCAN single points of the bicrystal and the perfect crystal, in our DFT code (174 atoms): 5,211 s on 32 vCPUs (Intel Xeon)."]}